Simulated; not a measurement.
{"formula": "Na8Si7O18", "space_group": "R-3m", "property": "lattice thermal conductivity", "of": {"temperature_K": 300}, "method": {"name": "harmonic phonons by finite displacements in r²SCAN", "program": "Our DFT code for the forces and phonopy 4.13 for the interpolation, with our own scripts for the force constants and sums", "known_error": "In our tests of r²SCAN, 11 of 136 crystals with a measured structure had an imaginary mode, and in 7 crystals whose lowest mode was at 20i to 73i cm⁻¹, VASP's lay within 9 cm⁻¹ of it."}, "notes": ["Wavevectors q are in the reciprocal axes of the conventional cell.", "The remaining notes are on the crystal's structure and ground state.", "The measured crystal that matches it was made under high pressure, and may be only metastable at normal pressure.", "The gap in r²SCAN is typically 20 to 30% too narrow, by our tests."], "caution": "Some of these results are doubtful; see the notes after them.", "values": {"conductivity_W_per_m_K": null}, "structure": {"cell": {"a": 9.896, "c": 12.995}, "sites": [["Na", "6c", 0, 0, 0.2349], ["Na", "9d", 0.5, 0, 0.5], ["Na", "9e", 0.5, 0, 0], ["Si", "3a", 0, 0, 0], ["Si", "18h", 0.1557, 0.8443, 0.5724], ["O", "18g", 0.2655, 0, 0.5], ["O", "18h", 0.0834, 0.9166, 0.0854], ["O", "18h", 0.1105, 0.8895, 0.6775]], "relaxed_in": "r²SCAN", "starting_structure": "a measured one from the Crystallography Open Database"}, "ground_state": {"method": "r²SCAN", "program": "our DFT code", "energy_above_hull_meV_per_atom": 30, "magnetic_order": "none"}, "notes_on_the_results": {"notes": ["No conductivity was calculated, since the Boltzmann equation needs every phonon to be real.", "There are imaginary modes at 1 of the 4 wavevectors that were calculated. The lowest calculated mode is 68i cm⁻¹ at q = (0, 0, 3/2). It has 98% of its kinetic energy on O. O moves furthest. So the crystal would distort at 0 K, unless zero-point motion prevents it. Heat can make such a structure stable, which harmonic phonons can't show."]}, "run_times": {"this_property": ["Our DFT code, r²SCAN single point (33 atoms, 32 k-points): 14 s on 4 vCPUs (AMD EPYC).", "Our DFT code, r²SCAN single point, 95 runs: from 8 s (33 atoms, 32 k-points) to 23 s (66 atoms, 16 k-points) on 16 vCPUs, summing to 25 min.", "Our DFT code, r²SCAN DFPT permittivity and Born charges with their ground state (33 atoms, 32 k-points, further k-points of its own for the field's response): 19 s on 16 vCPUs (AMD EPYC).", "phonopy, phonon spectrum and thermal properties from given force constants (33 atoms): 6 s on 4 vCPUs (AMD EPYC).", "phonopy, phonon density of states from given force constants (33 atoms): 3 s on 4 vCPUs (AMD EPYC).", "Together these used 6.8 vCPU-hours."]}}